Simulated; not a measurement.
{"formula": "BaLa3Mn4O12", "space_group": "Pmm2", "property": "Bader charges", "method": {"name": "r²SCAN+U (U = 1.7 eV on Mn), with Bader's analysis of the density", "program": "our DFT code", "known_error": "In our tests on over 100 crystals, our DFT code's and VASP's mean charges of an element differed by 0.01 e in the median, and by about 0.3 e at most, in perchlorates, where our DFT code's match a calculation with all the electrons."}, "notes": ["A Bader charge is not an oxidation state: in a salt it's usually smaller, and in an alloy it also counts how the atoms share the space.", "Our own script averages the atoms' charges, and gives any maximum of the density on a bond between two like atoms of a non-metal or metalloid to those atoms.", "Electrons between the atoms, as in an electride, count as an atom's unless the density has a maximum there.", "The remaining notes are on the crystal's structure and ground state.", "r²SCAN+U can choose the wrong magnetic order, or give one to a crystal that really has none."], "caution": "The crystal's structure or ground state is in some doubt; see the notes after the results.", "values": {"mean_charges_e": {"Ba": 1.56, "La": 2.17, "Mn": 1.84, "O": -1.29}, "mean_basin_volumes_Å3": {"Ba": 19.9, "La": 17.5, "Mn": 7.2, "O": 11.6}}, "structure": {"cell": {"a": 5.531, "b": 7.793, "c": 5.571}, "sites": [["Ba", "1a", 0, 0, 0.0004], ["La", "1b", 0, 0.5, 0.0075], ["La", "1c", 0.5, 0, 0.5087], ["La", "1d", 0.5, 0.5, 0.5077], ["Mn", "2g", 0, 0.2513, 0.5033], ["Mn", "2h", 0.5, 0.2514, 0.0029], ["O", "1a", 0, 0, 0.4717], ["O", "1b", 0, 0.5, 0.5629], ["O", "1c", 0.5, 0, 0.0652], ["O", "1d", 0.5, 0.5, 0.9503], ["O", "4i", 0.2498, 0.2865, 0.2526], ["O", "4i", 0.2615, 0.2327, 0.7405]], "relaxed_in": "r²SCAN+U (U = 1.7 eV on Mn)", "starting_structure": "a calculated one from the Alexandria database"}, "ground_state": {"method": "r²SCAN+U", "program": "our DFT code", "energy_above_hull_meV_per_atom": 0, "magnetic_order": "ferromagnetic", "kind_of_order_is_decided_in_this_method": false}, "notes_on_the_results": {"notes": ["The remaining notes are on the crystal's structure and ground state.", "The crystal comes out as a metal with its U, which suits insulators: a U favours moments, and an order of charges or orbitals that would open a gap can be missed."]}, "run_times": {"this_property": ["Our DFT code, r²SCAN+U single point with Bader charges (20 atoms, 392 k-points, spin-polarised): 1.8 min on 16 vCPUs (AMD EPYC)."]}}